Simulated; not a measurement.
{"material": "amorphous Nb₃₅Si₇Te₅₈ oxide", "nominal_atomic_percent": {"Nb": 11.02, "O": 68.5, "Si": 2.2, "Te": 18.27}, "how_its_cells_were_made": "The learned potential PET-MAD-S 1.6 cooled 6 melts of about 100 atoms (starting temperature 3200 to 3800 K) at 69 to 84 K/ps, with its pressure corrected to DFT's, to 45% of their starting temperature, and then to 300 K in a few ps. VASP, in r²SCAN+rVV10 without spin, then relaxed each glass's atoms and volume at 0 K. Springs kept the hot anions from pairing. So fast a quench leaves more disorder than a real glass has, and the composition may really crystallise or unmix.", "cell": "Number 6 of 6. One cell's values scatter about the glass's.", "atoms_in_the_cell": {"Nb": 10, "O": 67, "Si": 2, "Te": 19}, "structure": {"method": "A learned potential's quench, last relaxed in r²SCAN+rVV10 by our DFT code.", "cubic_cell_side_angstrom": 11.432, "positions_angstrom": {"Nb": [[4.17, 5.22, 1.53], [9.93, 5.59, 7.32], [10.13, 8.64, 9.2], [2.0, 8.04, 2.71], [10.51, 8.67, 1.42], [7.39, 4.52, 2.18], [1.36, 11.14, 8.86], [8.61, 11.13, 2.87], [10.6, 2.73, 8.28], [4.82, 8.4, 4.75]], "O": [[8.42, 0.76, 4.61], [4.64, 10.14, 5.7], [3.44, 4.46, 11.43], [11.36, 2.89, 10.02], [10.7, 8.92, 7.33], [4.43, 6.5, 4.89], [6.54, 8.1, 5.72], [0.02, 4.17, 7.34], [10.12, 6.77, 1.92], [1.09, 6.5, 3.61], [7.48, 6.3, 1.37], [3.08, 6.71, 1.96], [8.89, 9.36, 2.05], [11.2, 10.43, 0.85], [9.53, 6.91, 8.66], [6.69, 2.96, 9.72], [3.26, 0.4, 8.77], [2.46, 7.45, 6.82], [8.77, 9.53, 4.69], [1.3, 0.59, 10.7], [0.65, 7.74, 9.3], [1.66, 9.91, 7.38], [10.55, 11.4, 3.56], [2.81, 4.28, 2.83], [9.13, 4.14, 1.28], [2.57, 3.16, 9.06], [9.37, 4.3, 8.57], [0.11, 1.63, 1.44], [9.07, 1.77, 9.08], [2.18, 4.83, 5.46], [5.99, 4.02, 0.57], [8.58, 9.76, 9.12], [9.87, 1.83, 6.59], [4.08, 1.5, 6.29], [4.02, 5.03, 7.15], [7.16, 2.62, 2.51], [3.93, 0.37, 3.66], [0.28, 8.87, 2.92], [2.42, 9.52, 10.32], [8.95, 0.61, 1.41], [5.11, 9.45, 11.37], [7.94, 4.86, 3.87], [5.06, 6.66, 0.54], [4.31, 7.46, 9.03], [6.81, 0.5, 8.98], [1.12, 1.94, 4.04], [0.96, 7.74, 0.7], [7.22, 2.56, 7.22], [2.88, 8.66, 4.24], [4.79, 1.73, 1.64], [4.43, 1.88, 10.61], [9.04, 7.04, 6.14], [7.95, 11.02, 6.91], [6.64, 11.35, 2.84], [11.2, 10.32, 9.52], [6.13, 9.48, 8.31], [6.35, 4.78, 6.01], [0.2, 6.51, 6.67], [0.44, 4.66, 1.51], [5.53, 8.55, 3.17], [9.97, 8.25, 11.06], [9.14, 4.42, 6.0], [2.86, 9.49, 1.65], [0.55, 1.13, 8.07], [1.17, 5.28, 10.28], [5.47, 4.9, 2.87], [6.99, 7.55, 10.3]], "Si": [[7.51, 2.0, 8.7], [7.37, 10.53, 8.35]], "Te": [[10.9, 0.62, 11.33], [3.32, 0.05, 5.43], [2.02, 5.58, 7.24], [1.11, 4.61, 3.54], [4.11, 2.06, 8.69], [10.36, 5.41, 0.63], [1.98, 7.45, 10.54], [6.04, 7.55, 8.6], [0.83, 8.47, 6.33], [4.49, 4.69, 5.34], [9.54, 0.06, 5.95], [1.75, 3.58, 10.84], [8.13, 7.77, 4.7], [0.81, 0.56, 2.91], [3.57, 10.42, 0.18], [5.64, 1.47, 3.3], [6.49, 7.84, 0.71], [6.12, 2.22, 0.06], [7.65, 3.46, 5.5]]}}, "density": {"method": "The volume that VASP's r²SCAN+rVV10 gave after the learned potential's quench.", "known_error": "It was 4% from the measured density (root mean square) in 45 oxide glasses and dense films.", "g_per_cm3": 4.98}, "thermal_conductivity": {"method": "Calculated by the harmonic theory of Allen and Feldman, in r²SCAN+rVV10 without spin, by our plane-wave PAW DFT code. That relaxed the cell's atoms again at its volume, to 0.003 eV/Å, and found its force constants by perturbation theory, at 500 eV and Γ. They were interpolated to 4×4×4 wavevectors, with the long-ranged forces of the Born charges. A mode's diffusivity sums its couplings to the others by the heat flux, and we gave that sum's delta function a Gaussian's standard deviation of 1 meV, which is four spacings of the lower half of the modes. The modes have Bose–Einstein statistics, and the structure is frozen at every temperature. Anharmonicity, the long free paths of sound waves, any electrons' heat and a film's interfaces are left out.", "known_error": "It usually reads low, and it failed its check on films. For about 55 bulk oxide glasses at room temperature, it gave a median 0.8 of the measured value, and 0.65 to 1.1 for eight in ten. About a quarter of those were measured as diffusivities, which we multiplied by our own heat capacities. For 19 oxide and nitride films the median was 0.8 too, but that range was 0.5 to 1.6, and it predicted the changes between one laboratory's films no better than assuming none. In–Zn and In–Ga–Zn oxides read 0.45 to 0.75, and no oxide of Hf or Zr could be checked. Other temperatures are nearly unchecked, and the cold values can be much lower still, as Si₃N₄'s was at 100 K.", "at_300_k_w_per_m_k": 0.554, "along_x_y_and_z_at_300_k_w_per_m_k": [0.532, 0.584, 0.547], "by_temperature_w_per_m_k": {"100 K": 0.306, "150 K": 0.401, "200 K": 0.469, "250 K": 0.518, "300 K": 0.554, "400 K": 0.601, "500 K": 0.628, "600 K": 0.645}}, "dielectric_response": {"method": "Perturbation theory in r²SCAN+rVV10 by our DFT code, on a shifted 2×2×2 mesh, with the ions' part from the harmonic modes at Γ. One soft mode can dominate that part in a cell.", "known_error": "These weren't themselves checked against measurements. In 356 oxide cells both constants were a median 2% above those of a method in VASP, whose static constant erred by about 25% against measured oxides. That one was 1.6 to 1.8 times too high for five of nine films with much La or Zr, and only 0.4 to 0.6 of the four highest measured constants, those of Nb₂O₅, SrTa₂O₆, LaLuO₃ and a bismuth borate.", "electronic_dielectric_constant": 4.39, "static_dielectric_constant": 22.0, "mean_born_charges_e": {"Nb": 6.41, "O": -2.29, "Si": 4.15, "Te": 4.26}}, "run_times": ["r²SCAN+rVV10 relaxation, perturbation theory with a field and Allen–Feldman sums in our DFT code (98 atoms): 656 s on 16 vCPUs (AMD EPYC)."]}